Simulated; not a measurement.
{"formula": "Rb2HgNpBr6", "space_group": "R-3", "property": "band gap", "method": {"name": "HSE06, without phonons or spin–orbit coupling", "program": "dft", "known_error": "We have no test on such magnets, and in our tests on four magnetic dioxides of actinides HSE06 missed the measured gap by 0.3 eV on average."}, "notes": ["Whether the gap is direct is judged in the zone of the magnetic cell, which is twice as large as the crystal's primitive cell and folds its bands.", "Spin–orbit coupling, which is left out, splits a partly filled f shell, and may change this gap markedly.", "The remaining notes are on the crystal's structure and ground state.", "A partly filled 5f shell has several states in r²SCAN, and a calculation can end in one that is up to 0.1 eV per atom above the lowest, with another gap and another ranking of the magnetic orders.", "The ground state's moments on neptunium are the spins alone, without the orbital moments that spin–orbit coupling brings. The real moments on neptunium, and their order, may be quite different, or they may vanish.", "r²SCAN puts the filled 5f levels of neptunium too high and the empty ones too low, so the real gap may be much wider than r²SCAN's, as it was by 1.5 to 2 eV in our tests of three dioxides.", "r²SCAN+rVV10 can choose the wrong magnetic order, or give one to a crystal that really has none."], "caution": "The crystal's structure or ground state is in some doubt; see the notes after the results.", "values": {"band_gap_eV": 1.76, "gap_type": "direct", "least_direct_gap_eV": 1.76, "band_gap_with_spin_orbit_eV": null}, "structure": {"cell": {"a": 8.799, "c": 16.79}, "sites": [["Rb", "6c", 0, 0, 0.2291], ["Hg", "3a", 0, 0, 0], ["Np", "3b", 0, 0, 0.5], ["Br", "18f", 0.0267, 0.2713, 0.5932]], "relaxed_in": "r²SCAN+rVV10", "starting_structure": "a calculated one from the Alexandria database"}, "ground_state": {"method": "r²SCAN+rVV10", "program": "dft", "energy_above_hull_meV_per_atom": 113, "band_gap_eV": 1.09, "band_gap_with_spin_orbit_eV": 1.02, "magnetic_order": "antiferromagnetic"}, "notes_on_the_results": {"notes": ["HSE06 with spin–orbit coupling isn't set up here for magnets. The change that the coupling makes in r²SCAN+rVV10 would leave a gap of 1.69 eV, but what it does to this partly filled shell there needn't hold in HSE06.", "The remaining notes are on the crystal's structure and ground state.", "The crystal's relaxation moved far from the starting structure.", "The crystal's relaxation began in space group R3 with 10 atoms in the primitive cell, and ended within 0.03 Å of the higher symmetry of space group R-3."]}, "run_times": {"this_property": ["HSE06 single point with band energies, 2 runs (20 atoms, 12 k-points, bands at 7 k-points, spin-polarised): 16 to 17 min each on 32 vCPUs (Intel Xeon).", "PBEsol+U single point, 2 runs (20 atoms, 4 k-points, spin-polarised): 15 s to 3.2 min each on 4 vCPUs (Intel Xeon).", "PBEsol+U search for the lowest filling of the orbitals (20 atoms, 4 k-points, spin-polarised, light settings): 2.8 min on 4 vCPUs (Intel Xeon).", "Together these used 18 vCPU-hours."]}}